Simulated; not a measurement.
{"title": "Diffusion of Re through RuAl, by Ru vacancies", "series": ["Guests in RuAl, on the Ru site", "Re in intermetallic compounds, on a host atom's site"], "method": "Plane-wave PAW DFT in our DFT code, in a neutral periodic cell of the ideal crystal, of fixed size, at 0 K, with no zero-point energy or spin–orbit coupling. The learned potential PET-MAD-S 1.6 proposed starting structures, and gives none of the values. r²SCAN relaxed them with quicker settings: a 2×2×2 k-mesh, a smearing of 0.2 eV, coarser grids, larger cores for a host's late metals, and plane waves that fade out around 390 eV. r²SCAN's energies are single points at those structures, on a 5×5×5 mesh (interpolated from a coarser one) with that cutoff at 450 eV and a search for lower electronic and magnetic states, and are extrapolated from a smearing of 0.1 eV to none. PBEsol, RPBE and optB86b-vdW gave single points on the coarse mesh, with spin only where r²SCAN has moments and with those structures stretched to each one's own lattice, and take r²SCAN's correction for the mesh.", "search": "The potential found 9 forms and tried 62 paths between them. r²SCAN then made 10 relaxations, screened the saddles that could matter by single points, and made 8 climbing-image elastic bands, from bent starts. No saddle's vibrations were calculated. The search allows one vacancy, within 5.4 Å of the guest, and at most one host atom on a wrong site, so it leaves out clusters of vacancies. This is diffusion through the perfect lattice, while in a real film grain boundaries are often much faster.", "definitions": "The migration barrier is the highest saddle of the lowest path found on which the guest can travel without end, over the defect's lowest form. The pair has to travel as a whole, so the vacancy must also get round the guest, or leave it and come back. A binding energy is positive where the two attract. The activation energies are the highest saddle over the lone guest on its site, with and without the cost of making the vacancy, and hold at low temperature while few guests are paired. But where a vacancy costs less than the binding energy, most guests on these sites are paired in equilibrium, so the one with equilibrium vacancies counts from the pair, and equals the migration barrier. Clusters aren't allowed for. A guest that prefers another sort of site has to pay that difference too. A removed host atom goes to a reservoir at either of two limits. Each is where the host meets that pure element (hexagonal close-packed Ru; face-centred cubic Al) or, if that comes first, where the other element's vacancies cost nothing. Each method has its own limits, which are named as in r²SCAN. These are outer bounds, which ignore antisites, the host's other compounds and any that the guest would form. A relaxation volume is by how much the defect would swell a free crystal, and directions are on the conventional cell's three axes.", "known_errors": "Against measurements, the main method's activation energies with equilibrium vacancies, taken at a pure element's chemical potential or midway between the two and not at these records' narrower limits, were 51% off on average (2.25 eV, and at worst 101% too high, for Mo in MoSi₂) for 10 cases in TiC, ZrC, NbC, NiAl, MoSi₂, TiSi₂, CoSi₂ and TiN, and 9 were too high. That misses our mark for the values. The other functionals erred alike. The cell's size and the search's limits explain a part. The rest, which wasn't tested, is probably that real samples are off stoichiometry, and diffuse by clusters of defects or along boundaries. So diffusion in a real film may be many decades faster. The barrier wasn't checked apart from the other terms. In tests, a final mesh 1.6 times as dense moved 9 barriers by 0.01 eV on average (0.4% of their size, and 0.03 eV at most), and 21 vacancies' formation energies by 0.03 eV on average (1.4% of their size, and 0.13 eV at most). Cells of twice the size moved 14 barriers by 0.09 eV on average (3.0% of their size, and 0.39 eV at most), and 12 vacancies' formation energies by 0.07 eV on average (2.3% of their size, and 0.29 eV at most). VASP in our DFT code's place moved 7 barriers by 0.01 eV on average (0.3% of their size, and 0.02 eV at most), and 4 vacancies' formation energies by 0.01 eV on average (0.3% of their size, and 0.02 eV at most). The search can miss a lower path or form. Of 53 routes that a test searched again, twice as hard and with other potentials, 4 ended with a saddle or a resting form over 0.1 eV lower, and 2 with one that much higher, by up to 23% of the barrier. Binding energies are less sure in proportion. The denser mesh moved 7 of them by 0.03 eV on average (9% of their size, and 0.06 eV at most), and the larger cells moved 10 by 0.04 eV (10%, and 0.14 eV at most).", "doubts": ["Some of these results are doubtful; see the notes after them."], "host": {"name": "RuAl", "structure": "CsCl type", "space_group": "Pm-3m (221)", "r²SCAN lattice constants, Å": [2.983, 2.983, 2.983], "r²SCAN bulk modulus, GPa": 220, "supercell": "108 sites, at least 12.66 Å from their images", "formation energy, eV per atom": {"r²SCAN": -0.71, "PBEsol": -0.63, "RPBE": -0.63, "optB86b-vdW": -0.63}, "r²SCAN mean Bader charges, e": {"Ru": -2.12, "Al": 2.12}, "r²SCAN chemical potentials, in eV from the pure elements'": {"Ru-rich": {"Ru": 0.0, "Al": -1.42}, "Al-rich": {"Ru": -1.42, "Al": 0.0}}}, "values": {"migration barrier, eV": {"r²SCAN": 2.4, "PBEsol": 2.38, "RPBE": 2.15, "optB86b-vdW": 2.17}, "vacancy's formation energy, eV": {"against pure Ru": {"r²SCAN": 1.78, "PBEsol": 1.76, "RPBE": 1.62, "optB86b-vdW": 1.69}, "Ru-rich": {"r²SCAN": 1.78, "PBEsol": 1.76, "RPBE": 1.62, "optB86b-vdW": 1.69}, "Al-rich": {"r²SCAN": 0.35, "PBEsol": 0.51, "RPBE": 0.35, "optB86b-vdW": 0.44}}, "activation energy with equilibrium vacancies, eV": {"Ru-rich": {"PBEsol": 4.06, "RPBE": 3.61, "optB86b-vdW": 3.8}, "Al-rich": {"PBEsol": 2.8, "RPBE": 2.34, "optB86b-vdW": 2.54}}, "r²SCAN binding energy of a pair 5.17 Å apart, partly with the quicker settings, eV": -0.09, "the path's highest hop that moves the guest": {"in which": "the guest moves 1.93 Å", "its top over the lowest pair, eV": {"r²SCAN": 2.29, "PBEsol": 2.18, "RPBE": 2.04, "optB86b-vdW": 2.08}}, "directions": "That barrier is for travel in all three dimensions."}, "rates": {"about": "Each is log₁₀ of a rate in s⁻¹, as ν exp(−E/kT) with that functional's energy. ν is 3.2 THz, the frequency in a sine-shaped well of the limiting hop's r²SCAN height, length and mass. That leaves out the entropy and the number of equivalent hops, which can add two or more decades, and an error of 0.1 eV is 0.75 decades at 400 °C.", "one pair's passages over the highest saddle": {"100 °C": {"r²SCAN": -20.0, "PBEsol": -19.6, "RPBE": -16.5, "optB86b-vdW": -16.8}, "400 °C": {"r²SCAN": -5.5, "PBEsol": -5.3, "RPBE": -3.6, "optB86b-vdW": -3.7}, "800 °C": {"r²SCAN": 1.2, "PBEsol": 1.3, "RPBE": 2.4, "optB86b-vdW": 2.3}}}, "the lowest form, in r²SCAN": {"form": "The guest is on a site of Al, 0.11 Å from its centre. Empty or shared site: Ru (2.5 Å from the guest). An atom of Al (2.7 Å from the guest) stands on a site of Ru.", "guest's nearest atoms' distances, Å": {"Ru": [2.47, 2.5, 2.5, 2.58, 2.61, 2.61], "Al": [2.7, 2.92, 2.92, 2.99, 3.04, 3.13, 3.13]}, "guest's Bader charge, e": -0.19, "guest's Bader volume, Å³": 17.9, "guest's moment, μB": 0.0, "relaxation volume, Å³": 2.2, "atoms around the guest (x y z from it, Å)": "Ru -1.39 1.49 -1.39; Ru 1.54 -1.44 -1.34; Ru -1.34 -1.44 1.54; Ru 1.52 1.42 1.53; Ru 1.56 1.53 -1.43; Ru -1.43 1.53 1.56; Al 1.59 -1.49 1.59; Al 0.07 0.02 -2.92; Al -2.92 0.02 0.07; Al -0.02 -2.99 -0.02; Al 0.08 3.04 0.09; Al 3.13 0.11 0.01; Al 0.01 0.11 3.13"}, "the highest saddle, in r²SCAN": {"on a hop in which": "an atom of Ru moves 3.0 Å", "that atom's nearest atoms' distances, Å": {"Al": [2.38, 2.38, 2.39, 2.39]}, "guest's nearest atoms' distances, Å": {"Al": [2.56, 2.61, 2.65, 2.68, 2.68, 2.75, 2.76, 2.78], "Ru": [2.6, 2.62, 2.75, 3.08, 3.14, 3.22]}, "guest's Bader charge, e": -1.53, "guest's Bader volume, Å³": 21.7, "guest's moment, μB": 0.0, "relaxation volume, Å³": 4.5, "atoms around the guest (x y z from it, Å)": "Al -1.43 1.47 -1.53; Ru 0.19 2.59 0.13; Al 1.45 -1.67 1.39; Ru -2.61 -0.18 0.11; Al -1.39 1.38 1.78; Al -1.35 -1.80 -1.45; Al 1.80 1.35 -1.45; Ru 0.17 -0.18 -2.74; Al -1.33 -1.76 1.65; Al 1.78 1.23 1.71; Al 1.68 -1.73 -1.39; Ru 0.20 -0.24 3.06; Ru 3.13 -0.24 0.14; Ru 0.13 -3.22 0.07"}, "path": {"about": "Energies here are r²SCAN's with the quicker settings, over form A, which is the lowest with the final ones. These hops can be repeated without end, and each round advances the guest by 2.11 Å along [0 1 -1] on average.", "forms": {"A": {"energy, eV": 0.0, "form": "The guest is on a site of Al, 0.11 Å from its centre. Empty or shared site: Ru (2.5 Å from the guest). An atom of Al (2.7 Å from the guest) stands on a site of Ru."}, "B": {"energy, eV": 1.91, "form": "The guest is on a site of Ru, 0.55 Å from its centre. Empty or shared site: Al (2.0 Å from the guest). An atom of Al (3.6 Å from the guest) stands on a site of Ru."}, "C": {"energy, eV": 0.4, "form": "The guest is on a site of Ru, 0.08 Å from its centre. Empty site: Ru (4.1 Å from the guest)."}, "D": {"energy, eV": 0.43, "form": "The guest is on a site of Ru, 0.01 Å from its centre. Empty site: Ru (5.2 Å from the guest)."}}, "hops": [{"from": "A", "to": "B", "in which": "the guest moves 1.93 Å", "top, eV": 2.26}, {"from": "B", "to": "C", "in which": "an atom of Al moves 2.33 Å", "top, eV": 1.94}, {"from": "C", "to": "D", "in which": "an atom of Ru moves 3.0 Å", "top, eV": 2.35}, {"from": "D", "to": "C", "in which": "an atom of Ru moves 3.0 Å", "top, eV": 2.35}, {"from": "C", "to": "B", "in which": "an atom of Al moves 2.33 Å", "top, eV": 1.94}, {"from": "B", "to": "A", "in which": "the guest moves 1.93 Å", "top, eV": 2.26}, {"from": "A", "to": "A", "in which": "an atom of Al moves 2.51 Å and an atom of Al moves 2.51 Å", "top, eV": 1.7}]}, "notes_on_the_results": {"doubts": ["A host atom's hop limits the path, and atoms can take wrong sites well under its top. Cycles with two host atoms on wrong sites weren't tried, so the barrier is an upper bound.", "The host's atoms are arranged otherwise in the lowest pair than round the lone vacancy. The other methods take r²SCAN's choice for each, which may itself make their binding energies differ."]}, "run_times": ["r²SCAN relaxation of the perfect supercell, in our DFT code (108 atoms): 33 s on 16 vCPUs (AMD EPYC).", "r²SCAN single points at the full cutoff, on the fine mesh with a search for lower electronic states, and on the coarse mesh, in our DFT code, 2 runs (107 to 108 atoms): 848 to 963 s each on 16 vCPUs (AMD EPYC).", "single points in PBEsol, RPBE, optB86b-vdW, in our DFT code, 2 runs (107 to 108 atoms): 70 to 76 s each on 8 vCPUs (AMD EPYC).", "relaxations of a reference crystal or molecule in each functional, in our DFT code, 8 runs (1 to 2 atoms): 5 to 14 s each on 8 vCPUs (AMD EPYC).", "a search for forms and paths with the learned potential PET-MAD-S 1.6, which only proposes structures (107 atoms): 1,002 s on 8 vCPUs (AMD EPYC).", "a stretch of the search for the lowest path, which is many r²SCAN relaxations and elastic bands, in our DFT code (107 atoms): 302 s on one H100.", "r²SCAN single points at the full cutoff, on the fine mesh with a search for lower electronic states, and on the coarse mesh, in our DFT code, 5 runs (107 to 108 atoms): 26 to 45 s each on one H100.", "single points in PBEsol, RPBE, optB86b-vdW, in our DFT code, 2 runs (107 to 108 atoms): 30 to 46 s each on one H100.", "a search for single sites' forms with the learned potential PET-MAD-S 1.6, which only proposes structures, 2 runs (107 to 108 atoms): 58 to 161 s each on 4 vCPUs (AMD EPYC, Intel Xeon).", "r²SCAN relaxations of one site, in our DFT code, 2 runs (107 to 108 atoms): 70 to 136 s each on 8 vCPUs (AMD EPYC)."]}